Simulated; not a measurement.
{"material": "LuRe2", "space_group": "P6_3/mmc (194)", "method": "Plane-wave PAW DFT in our DFT code, on a perfect, fully ordered crystal, which may really be disordered, or stable only at another pressure or temperature. The main method, r²SCAN, relaxed it at 0 K within its space group, and searched its primitive cell for a lower electronic or magnetic state. Its Fermi surface is in r²SCAN, PBEsol, LAK (the meta-GGA of Lebeda, Aschebrock and Kümmel), HSE06 and r²SCAN with spin–orbit coupling, all from that structure and any moments, with no further search. Spin–orbit coupling is left out unless it's named. The interpolated bands were cut into sheets at a row of energies, for a thermal mean at 295 K, and Chambers's formula was summed over the electrons' semiclassical orbits on them, without magnetic breakdown. Except in any section on phonons, the scattering isn't calculated. Every state is assumed to have either the same mean free path λ or the same relaxation time, whose size then cancels from the weak-field Hall coefficient. In r²SCAN, PBEsol, LAK and r²SCAN with spin–orbit coupling the sheets are the program's coarser ones, since the run with the usual ones failed. The Hall tensors for assumed scattering in r²SCAN, PBEsol, LAK and r²SCAN with spin–orbit coupling, at 295 K, and any bands' parts of them, come instead from further runs, in which our own code summed the weak-field limit of Chambers's formula over the sheets' triangles, with no orbits. Those sheets were cut at the usual accuracy, though in r²SCAN, PBEsol, LAK and r²SCAN with spin–orbit coupling without the program's optional refinement.", "definitions": "The Hall tensor R is that of E = (R B) × J, and is negative for electrons. Its mean is a third of its trace. The Hall density is 1/|eR|, from that mean, and counts the carriers only for a single round pocket. ρλ is the resistivity times an equal path, and its mean is that of the mean conductivity. The Hall mobility is the size of the mean R over the mean resistivity, so in an anisotropic metal it mixes directions. It's left out where the anisotropy is extreme, or puts it above the mobility for every choice of axes. The ballistic conductance is per area of the named plane. x lies along a, y in the plane of a and b, and z at right angles to both.", "tests": "Our tests, as shares of a Hall tensor's largest component (or of 0.5e-10 m³/C, if that is more), for assumed scattering: in the main method, finer meshes and sheets moved about 4,000 metals' tensors at 0 K by a median 0.3%, about one in 100 by over 10%, and the worst by 56%. Our own sum over the triangles stands in for the orbits where the usual sheets failed, where ρλ differs over tenfold between directions, or where the tensors at 0 and 295 K lie very far apart. In PBEsol, VASP with BoltzTraP2 repeated 131 cells of up to 8 atoms within a median 2.5% for equal paths and 5% for equal times, though a tenth were over about 20% off, and the worst 73%. The finer settings moved the mean transverse magnetoresistance at 100 T nm by a median 0.3% of itself and up to 20%, where it's over 0.001%. HSE06's k-mesh is twice as coarse as the others', and neither it nor the phonons' meshes were tested.", "lab_check": "Our Hall coefficients missed their lab check, which was fixed beforehand for equal paths. In 15 nonmagnetic compounds at room temperature, two of them silicides and none an aluminide, the main method's differed from the measured ones by a median 59%, with one sign wrong, and 5 of 14 elements' signs were wrong too. For equal times the compounds' differed by 57%, with no sign wrong. With the phonons' own scattering they differed by 39%, with no sign wrong, in the 14 that gave a value. Most of the measurements are of films or were read off figures, and three doubtful ones were left out. Other studies of three of our worst misses, which we looked for only afterwards, differ from those used by up to tenfold and lie nearer to ours, so these figures may overstate our errors up to twofold.", "series": ["Crystals in P6_3/mmc with 2+6 Re and 4 X in the primitive cell: Hall coefficients"], "doubts": ["Some of these results are doubtful; see the notes after them."], "with_the_phonons'_scattering": "Its phonons weren't calculated, so its stability is unchecked too.", "Hall_coefficient_at_295_K_for_assumed_scattering_1e-10_m3_C": {"r²SCAN": {"equal_mean_free_paths": {"field along a": -1.56, "field along c": 1.46, "mean": -0.556}, "equal_relaxation_times": {"field along a": 0.049, "field along c": 6.26, "mean": 2.12}}, "PBEsol": {"equal_mean_free_paths": {"field along a": -1.61, "field along c": 0.937, "mean": -0.761}, "equal_relaxation_times": {"field along a": 0.287, "field along c": 6.31, "mean": 2.29}}, "LAK": {"equal_mean_free_paths": {"field along a": -1.85, "field along c": 1.3, "mean": -0.8}, "equal_relaxation_times": {"field along a": -0.624, "field along c": 5.82, "mean": 1.52}}, "HSE06": {"equal_mean_free_paths": {"field along a": -1.68, "field along c": 1.79, "mean": -0.521}, "equal_relaxation_times": {"field along a": -0.63, "field along c": 6.15, "mean": 1.63}}, "r²SCAN with spin–orbit coupling": {"equal_mean_free_paths": {"field along a": 0.07, "field along c": 1.53, "mean": 0.557}, "equal_relaxation_times": {"field along a": 2.1, "field along c": 6.28, "mean": 3.49}}}, "its_mean_for_equal_paths": {"sign": "The methods disagree on its sign.", "range_across_methods_1e-10_m3_C": 1.36, "as_percent_of_their_mean_size": 210.0, "equal_times_give_the_opposite_sign_in": ["r²SCAN", "PBEsol", "LAK", "HSE06"]}, "from_that_mean": {"r²SCAN with spin–orbit coupling": {"sign": "as of holes", "Hall_density_1e22_per_cm3": 11.2, "Hall_density_per_atom": 2.01, "Hall_mobility_for_each_nm_of_path_cm2_V_s": 0.38}}, "by_band_in_r²SCAN_for_equal_paths": {"about": "The bands near the Fermi level, upwards in energy, but for those with next to no part. Two that a screw axis sticks together on a face of the zone count as one.", "bands": [{"percent_of_the_conductivity": 1.2, "part_of_the_mean_Hall_coefficient_1e-10_m3_C": 0.322}, {"percent_of_the_conductivity": 2.2, "part_of_the_mean_Hall_coefficient_1e-10_m3_C": 0.421}, {"percent_of_the_conductivity": 11.1, "part_of_the_mean_Hall_coefficient_1e-10_m3_C": 1.02}, {"percent_of_the_conductivity": 25.3, "part_of_the_mean_Hall_coefficient_1e-10_m3_C": 1.06}, {"percent_of_the_conductivity": 46.1, "part_of_the_mean_Hall_coefficient_1e-10_m3_C": -1.85}, {"percent_of_the_conductivity": 14.0, "part_of_the_mean_Hall_coefficient_1e-10_m3_C": -1.52}]}, "magnetoresistance": {"about": "The rise of the resistivity in a field, in % and to no finer than 0.001, for equal paths. It depends only on the field times the path. A mean is over fields and currents along x, y and z. These values have no lab check.", "transverse_mean": {"r²SCAN": {"100 T nm": 1.9, "1000 T nm": 47.0}, "PBEsol": {"100 T nm": 2.1, "1000 T nm": 51.0}, "LAK": {"100 T nm": 1.7, "1000 T nm": 44.0}, "HSE06": {"100 T nm": 1.6, "1000 T nm": 44.0}, "r²SCAN with spin–orbit coupling": {"100 T nm": 1.4, "1000 T nm": 38.0}}, "longitudinal_mean": {"r²SCAN": {"100 T nm": 0.75, "1000 T nm": 11.0}, "PBEsol": {"100 T nm": 0.78, "1000 T nm": 10.0}, "LAK": {"100 T nm": 0.64, "1000 T nm": 10.0}, "HSE06": {"100 T nm": 0.58, "1000 T nm": 9.8}, "r²SCAN with spin–orbit coupling": {"100 T nm": 0.34, "1000 T nm": 7.5}}, "in_r²SCAN_at_100_T_nm": {"field along x": {"current along x": 0.77, "current along y": 1.6, "current along z": 3.2}, "field along y": {"current along x": 1.6, "current along y": 0.82, "current along z": 3.2}, "field along z": {"current along x": 0.94, "current along y": 0.94, "current along z": 0.66}}}, "Fermi_surface": {"r²SCAN": {"rho_lambda_1e-16_ohm_m2": {"along a": 14.5, "along c": 10.2, "mean": 12.7}, "mean_speed_1e5_m_s": 4.66, "ballistic_conductance_1e15_S_m2": {"(0001)": 0.64, "(10-10)": 0.513, "(11-20)": 0.529, "(10-11)": 0.583}}, "PBEsol": {"rho_lambda_1e-16_ohm_m2": {"along a": 13.9, "along c": 10.2, "mean": 12.4}, "mean_speed_1e5_m_s": 4.28, "ballistic_conductance_1e15_S_m2": {"(0001)": 0.645, "(10-10)": 0.531, "(11-20)": 0.548, "(10-11)": 0.6}}, "LAK": {"rho_lambda_1e-16_ohm_m2": {"along a": 15.4, "along c": 10.6, "mean": 13.4}, "mean_speed_1e5_m_s": 4.88, "ballistic_conductance_1e15_S_m2": {"(0001)": 0.614, "(10-10)": 0.487, "(11-20)": 0.499, "(10-11)": 0.554}}, "HSE06": {"rho_lambda_1e-16_ohm_m2": {"along a": 15.6, "along c": 10.9, "mean": 13.7}, "mean_speed_1e5_m_s": 5.52, "ballistic_conductance_1e15_S_m2": {"(0001)": 0.6, "(10-10)": 0.482, "(11-20)": 0.494, "(10-11)": 0.542}}, "r²SCAN with spin–orbit coupling": {"rho_lambda_1e-16_ohm_m2": {"along a": 15.3, "along c": 13.5, "mean": 14.6}, "mean_speed_1e5_m_s": 4.28, "ballistic_conductance_1e15_S_m2": {"(0001)": 0.515, "(10-10)": 0.477, "(11-20)": 0.489, "(10-11)": 0.514}}}, "at_0_K": {"Hall_coefficient_1e-10_m3_C": {"r²SCAN": {"equal_mean_free_paths": {"field along a": -1.46, "field along c": 1.41, "mean": -0.504}, "equal_relaxation_times": {"field along a": 0.137, "field along c": 6.21, "mean": 2.16}}}, "largest_change_of_a_component_with_finer_meshes_and_sheets_in_r²SCAN": {"equal_mean_free_paths": {"1e-10_m3_C": 0.002, "percent_of_the_largest_component": 0.2}, "equal_relaxation_times": {"1e-10_m3_C": 0.009, "percent_of_the_largest_component": 0.1}}}, "copper_calculated_likewise": {"Hall_coefficient_at_295_K_1e-10_m3_C": {"with_the_phonons'_scattering": {"r²SCAN": -0.399, "PBEsol": -0.389, "RPBE": -0.477}, "equal_mean_free_paths": {"r²SCAN": -0.357, "PBEsol": -0.358, "LAK": -0.35, "HSE06": -0.375}, "equal_relaxation_times": {"r²SCAN": -0.452, "PBEsol": -0.453, "LAK": -0.444, "HSE06": -0.472}}, "transverse_magnetoresistance_at_100_T_nm_percent": {"r²SCAN": 0.027, "PBEsol": 0.027, "LAK": 0.027, "HSE06": 0.028}}, "structure_in_r²SCAN": {"conventional_cell": {"lengths_A": [5.3391, 5.3391, 8.7027], "angles_deg": [90.0, 90.0, 120.0]}, "primitive_vectors_A": [[5.3391, 0.0, 0.0], [-2.6695, 4.6238, 0.0], [0.0, 0.0, 8.7027]], "fractional_sites": [["Lu", 0.3333, 0.6667, 0.062], ["Lu", 0.6667, 0.3333, 0.562], ["Lu", 0.6667, 0.3333, 0.938], ["Lu", 0.3333, 0.6667, 0.438], ["Re", 0.0, 0.0, 0.0], ["Re", 0.0, 0.0, 0.5], ["Re", 0.8287, 0.6575, 0.25], ["Re", 0.3425, 0.1713, 0.25], ["Re", 0.8287, 0.1713, 0.25], ["Re", 0.1713, 0.3425, 0.75], ["Re", 0.6575, 0.8287, 0.75], ["Re", 0.1713, 0.8287, 0.75]]}, "notes_on_the_results": {"doubts": ["In HSE06 the program warned of a possible lower state, with a gap or unpaired spins, though true metals can get that warning too. None was searched for.", "The mean Hall coefficient's sign depends on the scattering: r²SCAN's for equal paths is the opposite of that for equal times, and so may be wrong.", "In r²SCAN its bands' parts of the mean Hall coefficient for equal paths nearly cancel, so unequal scattering could change even its sign."]}, "run_times": ["r²SCAN relaxation of the crystal, with a search for lower electronic states, in our DFT code (12 atoms): 107 s on 32 vCPUs (AMD EPYC).", "r²SCAN Fermi sheets at 295 K, with their orbits in a magnetic field, in our DFT code, in which at least one calculation stopped for want of memory: 133 s on 16 vCPUs (AMD EPYC).", "r²SCAN Fermi sheets at 295 K, with their orbits in a magnetic field, in our DFT code (12 atoms): 71 s on 16 vCPUs (Intel Xeon).", "r²SCAN Fermi sheets at 0 K, with their orbits in a magnetic field, in our DFT code, 2 runs (12 atoms): 38 to 40 s each on 16 vCPUs (AMD EPYC, AMD EPYC 9R45).", "PBEsol Fermi sheets at 295 K, with their orbits in a magnetic field, in our DFT code, in which at least one calculation stopped for want of memory: 75 s on 16 vCPUs (AMD EPYC).", "PBEsol Fermi sheets at 295 K, with their orbits in a magnetic field, in our DFT code (12 atoms): 36 s on 16 vCPUs (AMD EPYC).", "LAK Fermi sheets at 295 K, with their orbits in a magnetic field, in our DFT code, in which at least one calculation stopped for want of memory: 222 s on 16 vCPUs (Intel Xeon).", "LAK Fermi sheets at 295 K, with their orbits in a magnetic field, in our DFT code (12 atoms): 49 s on 16 vCPUs (Intel Xeon).", "HSE06 Fermi sheets at 295 K, with their orbits in a magnetic field, in our DFT code (12 atoms): 676 s on 16 vCPUs (Intel Xeon).", "r²SCAN with spin–orbit coupling Fermi sheets at 295 K, with their orbits in a magnetic field, in our DFT code, in which at least one calculation stopped for want of memory: 286 s on 16 vCPUs (AMD EPYC 9755).", "r²SCAN with spin–orbit coupling Fermi sheets at 295 K, with their orbits in a magnetic field, in our DFT code (12 atoms): 133 s on 16 vCPUs (AMD EPYC 9755).", "r²SCAN Fermi sheets at 295 K, for the sum over their triangles, in our DFT code (12 atoms): 53 s on 16 vCPUs (Intel Xeon).", "PBEsol Fermi sheets at 295 K, for the sum over their triangles, in our DFT code (12 atoms): 38 s on 16 vCPUs (AMD EPYC).", "LAK Fermi sheets at 295 K, for the sum over their triangles, in our DFT code (12 atoms): 51 s on 16 vCPUs (AMD EPYC).", "r²SCAN with spin–orbit coupling Fermi sheets at 295 K, for the sum over their triangles, in our DFT code (12 atoms): 240 s on 16 vCPUs (Intel Xeon)."]}